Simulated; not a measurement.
{"formula": "HfPtSn", "space_group": "F-43m", "property": "relaxed structure and ground state", "method": {"name": "r²SCANh", "program": "dft", "in_general": "The crystal is relaxed with density functional theory in a plane-wave PAW code, using r²SCANh, a hybrid of r²SCAN with a tenth of exact exchange, with spin. DFT starts from a learned potential's guess (PET-MAD or PET-OMat) where that lies near the starting structure, and from the starting structure too where the guess goes far. A few collinear magnetic orders are tried wherever a moment survives, and the relaxation keeps the starting symmetry unless such an order lowers it. All this is at 0 K, for perfectly ordered crystals, without zero-point energy, spin–orbit coupling, a Hubbard U or long-range dispersion forces. Here r²SCAN relaxes each crystal first and searches its magnetic orders. r²SCANh then relaxes it again on a coarser k-mesh, and its energy is corrected to the usual mesh by the change that r²SCAN shows between the two. That leaves an error of about 2 meV per atom in an insulator, and up to 20 in a metal. Where both functionals give a crystal no moments and a gap of over 0.15 eV, and r²SCAN shows that the coarser mesh displaces its structure, that is corrected in the same way."}, "values": {"volume_Å3_per_atom": 21.16, "density_g_per_cm3": 12.88, "formation_energy_eV_per_atom": -1.166, "band_gap_eV": 1.43, "least_direct_gap_eV": 2.66, "magnetic_order": "none"}, "structure": {"cell": {"a": 6.333}, "sites": [["Hf", "4a", 0, 0, 0], ["Pt", "4c", 0.25, 0.25, 0.25], ["Sn", "4b", 0.5, 0.5, 0.5]], "relaxed_in": "r²SCANh", "starting_structure": "a calculated one from the Open Quantum Materials Database", "before_relaxation": {"space_group": "F-43m", "cell": {"a": 6.37}, "sites": [["Hf", "4a", 0, 0, 0], ["Pt", "4c", 0.25, 0.25, 0.25], ["Sn", "4b", 0.5, 0.5, 0.5]]}}, "notes_on_the_results": {"notes": ["Relaxed HfPtSn: space group F-43m, 3 atoms in the primitive cell, 21.16 Å³ per atom, 12.88 g/cm³", "Neighbours: Hf has 4 Pt at 2.74 Å and 6 Sn at 3.17 Å. Pt has 4 Hf at 2.74 Å and 4 Sn at 2.74 Å. Sn has 4 Pt at 2.74 Å and 6 Hf at 3.17 Å.", "Formation energy: −1.166 eV per atom, from hcp Hf (space group P6_3/mmc), fcc Pt (space group Fm-3m, ferromagnetic in the lowest state that our search found in r²SCANh, unlike the real metal) and grey Sn (space group Fd-3m).", "Magnetism: no moments.", "r²SCAN had relaxed the crystal to 21.28 Å³ per atom.", "Band gap (r²SCANh): 1.43 eV, indirect, from Γ to X. The least direct gap is 2.66 eV, at X. On this structure r²SCAN's gap is 1.06 eV, and its least direct gap is 2.19 eV."]}, "run_times": {"this_calculation": ["The learned potential PET-MAD, first guess at the structure, which DFT may not use (3 atoms): 14 s on 4 vCPUs (AMD EPYC).", "r²SCAN single point, 4 runs (3 atoms): from 4 s (5×5×5 k-mesh) to 5 s (864 k-points) on 4 vCPUs (AMD EPYC), summing to 19 s.", "r²SCAN relaxation (3 atoms, 5×5×5 k-mesh, 3 steps): 5 s on 4 vCPUs (AMD EPYC).", "r²SCANh relaxation (3 atoms, 5×5×5 k-mesh, 4 steps): 26 s on 16 vCPUs (Intel Xeon).", "r²SCAN single point with band energies, 3 runs (3 atoms, 5×5×5 k-mesh): from 3 s (bands at 12 k-points) to 5 s (bands at 47 k-points) on 4 vCPUs (AMD EPYC), summing to 11 s.", "r²SCANh single point (3 atoms, 6×6×6 k-mesh): 11 s on 16 vCPUs (Intel Xeon).", "Together these used 13 vCPU-minutes."]}}